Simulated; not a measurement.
{"formula": "Nd3Ga3Ge2O10S3", "space_group": "P-62c", "property": "formation and cohesive energy", "units": {"formation energy": "eV per atom"}, "notes": ["These energies are for 0 K, without zero-point motion, and without spin–orbit coupling unless their method names it.", "The starting structure is from Yan et al., Dalton Transactions, 2025, doi:10.1039/d5dt01100k, with one misprinted coordinate corrected.", "Our PAW files hold the 4f electrons of Nd in the core, as those of a trivalent ion, so its 4f moments and levels are left out unless a method treats that shell by name.", "A method without structure_from relaxed the crystal itself. Its time sums all of its runs on this crystal, with any search of magnetic orders. A method with structure_from starts from that ground state, whose runs its time leaves out, and so does one with relaxed_again_from, which then relaxes the crystal by its own method. Runs on elements and free atoms, which many crystals share, are mostly left out too. Machines differ, so like runs' times can differ severalfold. K-points are counted before symmetry."], "calculated": {"the local density approximation": [{"method": "LDA", "program": "our DFT code", "notes": ["Its PAW files were made for PBE, and in tests two programs' LDA formation energies typically differed by 0.01 eV per atom, and by 0.02 in oxides."], "values": {"formation energy": -2.366}, "vCPU_hours": 1.1, "longest_run": "Our DFT code, LDA single point (42 atoms, 36 k-points, spin-polarised): 2.7 min on 4 vCPUs (AMD EPYC)"}], "GGAs": [{"method": "BLYP", "program": "our DFT code", "values": {"formation energy": -2.152}, "vCPU_hours": 1.1, "longest_run": "Our DFT code, BLYP single point (42 atoms, 36 k-points, spin-polarised): 3.7 min on 4 vCPUs (AMD EPYC)"}, {"method": "PBE", "program": "VASP 6.6.1", "values": {"formation energy": -2.102}}, {"method": "PBE", "program": "our DFT code", "values": {"formation energy": -2.099}, "vCPU_hours": 1.3, "longest_run": "Our DFT code, PBE single point (42 atoms, 36 k-points, spin-polarised): 3.1 min on 4 vCPUs (AMD EPYC)"}, {"method": "PBEsol", "program": "our DFT code", "values": {"formation energy": -2.169}, "vCPU_hours": 1.2, "longest_run": "Our DFT code, PBEsol single point (42 atoms, 36 k-points, spin-polarised): 3.1 min on 4 vCPUs (AMD EPYC)"}, {"method": "PBEsol", "program": "VASP 6.6.1", "values": {"formation energy": -2.179}}, {"method": "revPBE", "program": "our DFT code", "values": {"formation energy": -1.976}, "vCPU_hours": 1.3, "longest_run": "Our DFT code, revPBE single point (42 atoms, 36 k-points, spin-polarised): 3.8 min on 4 vCPUs (AMD EPYC)"}, {"method": "RPBE", "program": "our DFT code", "values": {"formation energy": -1.969}, "vCPU_hours": 1.3, "longest_run": "Our DFT code, RPBE single point (42 atoms, 36 k-points, spin-polarised): 3.8 min on 4 vCPUs (AMD EPYC)"}], "GGAs with dispersion forces": [{"method": "BEEF-vdW", "program": "VASP 6.6.1", "values": {"formation energy": -2.133}}, {"method": "optB86b-vdW", "program": "VASP 6.6.1", "values": {"formation energy": -2.254}}, {"method": "optB88-vdW", "program": "VASP 6.6.1", "values": {"formation energy": -2.301}}, {"method": "PBE+D3", "program": "our DFT code", "values": {"formation energy": -2.166}, "vCPU_hours": 1.3, "longest_run": "Our DFT code, PBE+D3 single point (42 atoms, 36 k-points, spin-polarised): 3.0 min on 4 vCPUs (AMD EPYC)"}, {"method": "rev-vdW-DF2", "program": "VASP 6.6.1", "values": {"formation energy": -2.239}}, {"method": "revPBE+D3", "program": "our DFT code", "values": {"formation energy": -2.115}, "vCPU_hours": 0.98, "longest_run": "Our DFT code, revPBE+D3 single point (42 atoms, 36 k-points, spin-polarised): 3.8 min on 4 vCPUs (AMD EPYC)"}, {"method": "rVV10", "program": "VASP 6.6.1", "values": {"formation energy": -2.234}}, {"method": "vdW-DF-cx", "program": "VASP 6.6.1", "values": {"formation energy": -2.216}}, {"method": "vdW-DF2", "program": "VASP 6.6.1", "values": {"formation energy": -2.282}}, {"method": "vdW-DF3-opt2", "program": "VASP 6.6.1", "values": {"formation energy": -2.265}}], "meta-GGAs": [{"method": "LAK", "program": "VASP 6.6.1", "values": {"formation energy": -2.399}}, {"method": "MS2", "program": "VASP 6.6.1", "values": {"formation energy": -2.205}}, {"method": "revTPSS", "program": "VASP 6.6.1", "notes": ["In our tests this functional took one or more elements, which it isn't run on, to energies that seem too low by over 0.1 eV per atom. A compound could do the same."], "values": {"formation energy": -2.146}}, {"method": "r²SCAN", "program": "our DFT code", "values": {"formation energy": -2.355}, "vCPU_hours": 0.49, "longest_run": "Our DFT code, r²SCAN single point with band energies (42 atoms, 3×3×3 k-mesh, bands at 24 k-points): 29 s on 16 vCPUs (AMD EPYC)"}, {"method": "r²SCAN", "program": "VASP 6.6.1", "values": {"formation energy": -2.35}}, {"method": "r²SCAN+D3", "program": "our DFT code", "values": {"formation energy": -2.387}, "vCPU_hours": 0.46, "longest_run": "Our DFT code, r²SCAN+D3 relaxation (42 atoms, 36 k-points, 7 steps): 24 s on 16 vCPUs (AMD EPYC)"}, {"method": "r²SCAN+D4", "program": "our DFT code", "values": {"formation energy": -2.394}, "vCPU_hours": 1.3, "longest_run": "Our DFT code, r²SCAN+D4 single point (42 atoms, 36 k-points, spin-polarised): 73 s on 16 vCPUs (Intel Xeon)"}, {"method": "r²SCAN+rVV10", "program": "our DFT code", "values": {"formation energy": -2.399}, "vCPU_hours": 0.63, "longest_run": "Our DFT code, r²SCAN+rVV10 single point (42 atoms, 36 k-points, spin-polarised): 61 s on 16 vCPUs (Intel Xeon)"}, {"method": "SCAN", "program": "VASP 6.6.1", "values": {"formation energy": -2.343}}], "hybrid functionals": [{"method": "B3LYP", "program": "our DFT code", "values": {"formation energy": -2.321}, "vCPU_hours": 8.4, "longest_run": "Our DFT code, B3LYP relaxation (42 atoms, 12 k-points, 8 steps): 27 min on 16 vCPUs (Intel Xeon)"}, {"method": "HSE06", "program": "our DFT code", "values": {"formation energy": -2.242}, "vCPU_hours": 4.8, "longest_run": "Our DFT code, HSE06 relaxation (42 atoms, 12 k-points, 6 steps): 13 min on 16 vCPUs (AMD EPYC)"}, {"method": "HSE06+D3", "program": "our DFT code", "values": {"formation energy": -2.306}, "vCPU_hours": 6.4, "longest_run": "Our DFT code, HSE06+D3 relaxation (42 atoms, 12 k-points, 7 steps): 19 min on 16 vCPUs (Intel Xeon)"}, {"method": "HSEsol", "program": "our DFT code", "values": {"formation energy": -2.306}, "vCPU_hours": 12, "longest_run": "Our DFT code, HSEsol relaxation (42 atoms, 12 k-points, 8 steps): 40 min on 16 vCPUs (AMD EPYC)"}, {"method": "PBE0", "program": "our DFT code", "values": {"formation energy": -2.262}, "vCPU_hours": 10, "longest_run": "Our DFT code, PBE0 relaxation (42 atoms, 12 k-points, 6 steps): 33 min on 16 vCPUs (AMD EPYC)"}, {"method": "r²SCAN0", "program": "our DFT code", "values": {"formation energy": -2.432}, "vCPU_hours": 5.2, "longest_run": "Our DFT code, r²SCAN0 relaxation (42 atoms, 12 k-points, 7 steps): 15 min on 16 vCPUs (AMD EPYC)"}, {"method": "r²SCANh", "program": "our DFT code", "values": {"formation energy": -2.387}, "vCPU_hours": 7.4, "longest_run": "Our DFT code, r²SCANh relaxation (42 atoms, 12 k-points, 6 steps): 21 min on 16 vCPUs (Intel Xeon)"}]}, "without_a_value": [{"methods": ["HSE06 in VASP"], "why": "Our set-up doesn't run it."}, {"methods": ["AM05 in VASP"], "why": "It ran, and gave no value of this that we count. Its report says: Elemental O couldn't be calculated in AM05, so there is no formation energy."}, {"methods": ["r²SCAN in ABINIT"], "why": "Our set-up doesn't run it."}, {"methods": ["r²SCAN-L in VASP"], "why": "Our set-up doesn't run it."}, {"methods": ["OFR2 in VASP"], "why": "Our set-up doesn't run it."}], "notes_on_the_results": {"notes": ["The starting structure is a measured one, from a paper's table, with 42 atoms in the primitive cell."]}}